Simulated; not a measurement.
{"step": "NH3* → NH2* + H*", "face": "C49-TiSi₂(021)", "about": "Part of a network of reactions for the thermal atomic layer deposition of TiSi2 on itself. The slab was cut from the crystal at rev-vdW-DF2's lattice (a = 3.537, b = 13.585, c = 3.572 Å), and is 8.6 Å thick, with its lowest 56% of atoms held and Si outermost. In rev-vdW-DF2 it had the lowest surface energy, by only 0.1%, of 34 endings of 9 low-index faces that aren't polar, each in its smallest cell, at chemical potentials midway between those of the film's equilibria with its two neighbouring solids. In rev-vdW-DF2's tests of this slab with Cl, CO and an adatom, a finer k-mesh than the energies' moved an energy of adsorption by up to 0.010 eV (0.7%), a wider cell (where the site was the same) by 0.01 eV (0.8%), and more held layers by 0.04 eV (3.3%), where the percentages are of those energies' mean size. By rev-vdW-DF2's static energies this ending would take up more Si even at the film's Si-poor limit, so a lone fragment here binds to a face that would probably be partly covered. The solid TiSi2 of a cycle's reactions is the usual form, against which this one's static energy is -0.015 eV an atom in rev-vdW-DF2. The film is taken to be this form of the crystal, though it may grow in another, or be amorphous.", "method": "Plane-wave PAW DFT in our DFT code. rev-vdW-DF2 made the structures and vibrations, from starts that learned potentials proposed, and r²SCAN+rVV10, optB88-vdW and RPBE are single points on those structures. optB88-vdW is close kin to rev-vdW-DF2, so their agreement shows little, and RPBE has no dispersion, so it binds large fragments too weakly. A star marks what is adsorbed. Each fragment is alone in its cell on a clean face, where a film that grows is crowded and rough. Energies are electronic, with no zero-point energy unless they say so. The slab is Ti30Si60, with its lowest 50 atoms held, in a cell of 1.36 nm² by 25 Å, with a dipole correction. Its k-mesh is 2×2 shifted for structures and 3×3 for energies, which are extrapolated from a Gaussian smearing of 0.2 eV. Each energy had a search for lower electronic states. rev-vdW-DF2's also tested for a magnet, and the other methods have spin only where it found one. Wavenumbers are with the slab held still, so by the reduced mass the stretch of a bond to one of its atoms is too low, by up to about half where that atom is much the lighter. Reactants and products are each at their lowest found, and apart, from runs that aren't among those timed here. Free molecules and solids were relaxed in rev-vdW-DF2 too, in cells and meshes of their own, and each method has one cutoff for them and the slab. Atoms count as bonded within 1.22 times the sum of their covalent radii plus 0.1 Å, and hollows of different stacking aren't told apart.", "search": "The learned potential PET-MAD began 18 scans and 40 guesses with the bonds half made, and refined the lowest, which it also tried at 24 other places. Another learned potential climbed from 32 copies of the lowest tops. DFT tried 2 of the lowest paths, and a lower one may exist. Moves between sites and conformers are taken to be faster than the step. One calculator jumped between all these structures, which is the likely cause of any warning on its trajectory's energy.", "known_errors": ["Against 15 barriers of small molecules on Ru, Rh, Ir and NiAl, derived from measurements (three are those of functionals that match molecular beams, one of them RPBE), the mean absolute error was 0.41 eV (46% of the mean size) in rev-vdW-DF2, 0.50 (55%) in r²SCAN+rVV10, 0.35 (39%) in optB88-vdW and 0.16 (18%) in RPBE. On average rev-vdW-DF2 put the 7 from the gas 0.56 eV (77%) too low, the 5 splittings on the surface 0.29 eV (31%) too low and the 3 recombinations 0.28 eV (22%) too high. In rev-vdW-DF2, 29 differences between them of over 0.2 eV (0.87 on average) were 58% off, and 86% had the right sign. So rev-vdW-DF2 missed our pass mark (0.2 eV and 25%, with differences under 50% off and 85% right in sign). RPBE met it. Trends between faces are barely tested. No measured case had a halogen, a precursor or a large ligand, or was on Mo or a silicide.", "A random 162 steps were searched again on PET-MAD alone, about three times as hard and from another seed. In rev-vdW-DF2 its top was over 0.1 eV lower (about 14% of a typical barrier) in 24, and that much higher in 11. Only 10 of the lower ones were converged saddles that lead to the products, and those were at most 0.5 eV lower.", "As a test of the program alone, VASP made r²SCAN+rVV10 single points on the same structures for 1099 steps of smaller fragments without spin. Its barriers differed from our DFT code's by a mean 0.004 eV (0.6% of their mean size), and by at most 0.03."], "outcome": "The top is a saddle that was converged on DFT's forces, with a negative curvature along its mode. DFT relaxations from its two sides gave the structures before and after it. Those could stop at 0.05 eV/Å, so either may be a shelf and no true minimum.", "top_above_the_reactants_eV": {"rev-vdW-DF2": 0.57, "r²SCAN+rVV10": 0.53, "optB88-vdW": 0.64, "RPBE": 0.72, "range": "0.19 eV, 31% of their mean size (0.11 eV without RPBE)"}, "top_above_the_free_molecule_eV": {"rev-vdW-DF2": -0.19, "r²SCAN+rVV10": -0.28, "optB88-vdW": -0.11, "RPBE": 0.43, "range": "0.71 eV, 281% of their mean size (0.17 eV without RPBE)", "signs": "differ, but only by RPBE's"}, "reaction_energy_eV": {"rev-vdW-DF2": -1.04, "r²SCAN+rVV10": -1.22, "optB88-vdW": -1.04, "RPBE": -0.88, "range": "0.34 eV, 33% of their mean size (0.18 eV without RPBE)", "signs": "agree"}, "rates": {"about": "By transition-state theory, at kT/h over the highest in free energy of the top and the two sides, with no tunnelling, diffusion or count of equivalent paths. Where two fragments meet, a constant is per site, and is to be multiplied by both coverages. The adsorbate's atoms vibrate harmonically on a rigid slab, with imaginary modes and those under 50 cm⁻¹ raised to that, which understates the entropy of what is loosely bound.", "°C": [200, 300, 400], "forward": {"rev-vdW-DF2_zero_point_change_to_the_top_eV": -0.17, "rev-vdW-DF2_prefactor_over_the_top_at_300_°C_per_s": "3.0e+12", "log10_rate_constant_per_s": {"rev-vdW-DF2": [8.2, 8.9, 9.5], "r²SCAN+rVV10": [8.6, 9.3, 9.8], "optB88-vdW": [7.5, 8.4, 9.0], "RPBE": [6.6, 7.6, 8.4], "range": [2.0, 1.7, 1.4], "range_without_RPBE": [1.1, 0.9, 0.8]}}, "backward": {"rev-vdW-DF2_zero_point_change_to_the_top_eV": -0.04, "rev-vdW-DF2_prefactor_over_the_top_at_300_°C_per_s": "1.0e+13", "log10_rate_constant_per_s": {"rev-vdW-DF2": [-3.9, -0.9, 1.2], "r²SCAN+rVV10": [-5.3, -2.1, 0.2], "optB88-vdW": [-4.5, -1.4, 0.8], "RPBE": [-3.7, -0.8, 1.3], "range": [1.6, 1.3, 1.1], "range_without_RPBE": [1.4, 1.2, 1.0]}}, "from_the_gas": {"about": "Of an ideal gas that is trapped at every collision, and then either leaves or takes this step, on 15 sites a nm².", "collisions_per_site_and_s_at_10_Pa": [20000.0, 18000.0, 16000.0], "log10_chance_per_collision": {"rev-vdW-DF2": [-0.9, -1.2, -1.5], "r²SCAN+rVV10": [-0.2, -0.5, -0.8], "optB88-vdW": [-1.6, -1.9, -2.0], "RPBE": [-7.4, -6.7, -6.1], "range": [7.2, 6.2, 5.3], "range_without_RPBE": [1.4, 1.4, 1.2]}}}, "in_rev-vdW-DF2": {"apart": {"NH3*": "N to 1 Ti", "H*": "H to 1 Si", "NH2*": "N to 1 Si and 1 Ti"}, "along_the_path": {"before": {"eV_against_the_top_on_the_structures_mesh": -0.5, "parting_N1–H4_Å": 1.03, "bonded": "N to 1 Si"}, "top": {"eV_against_the_top_on_the_structures_mesh": 0.0, "parting_N1–H4_Å": 1.33, "bonded": "N to 1 Si and 1 Ti; H to 1 Ti"}, "after": {"eV_against_the_top_on_the_structures_mesh": -1.24, "parting_N1–H4_Å": 2.65, "bonded": "N to 1 Si and 1 Ti; H to 1 Si and 1 Ti"}}, "at_the_top": {"bonds_to_the_slab_Å": {"N1–Si(s)": [1.93], "N1–Ti(s)": [2.42], "H4–Ti(s)": [1.94]}, "own_bonds_Å": {"N1–H2": 1.03, "N1–H3": 1.03, "N1–H4": 1.33}, "bader_charge_e": -0.4, "bader_charges_e": {"N1": -1.31, "H2": 0.4, "H3": 0.4, "H4": 0.11}, "work_function_eV": {"clean": 4.95, "with_it": 4.43}, "d_band_centre_of_the_bonded_atoms_when_clean_eV": 1.01, "largest_move_of_a_slab_atom_Å": 0.25, "wavenumbers_cm-1": "1185i 154 291 414 462 725 906 1117 1434 1522 3265 3364", "structure_Å": "N1 0.00 0.00 0.88; H2 -0.80 0.30 1.46; H3 0.72 -0.43 1.47; H4 0.36 1.26 0.63; Ti(s) 1.06 0.83 -1.13; Si(s) -0.71 -1.16 -0.50"}}, "notes": ["No barrier was sought between the gas and its adsorbed state."], "run_times": ["a search for a fragment's poses with the learned potential PET-MAD (94 atoms): 169 s on 16 vCPUs (AMD EPYC).", "a search for a step's saddles with the learned potential PET-MAD (94 atoms): 1,098 s on 16 vCPUs (AMD EPYC).", "rev-vdW-DF2 search for a saddle and its ends in our DFT code, with the learned potential PET-MAD choosing the steps (94 atoms): 610 s on 16 vCPUs (AMD EPYC).", "rev-vdW-DF2 relaxation of a slab in our DFT code (90 atoms): 52 s on 16 vCPUs (Intel Xeon).", "rev-vdW-DF2 single point on a slab in our DFT code, with a search for lower electronic states, 3 runs (90 to 94 atoms): 31 to 304 s each on 16 vCPUs (AMD EPYC, Intel Xeon).", "r²SCAN+rVV10 single point on a slab in our DFT code, with a search for lower electronic states, 2 runs (90 to 94 atoms): 119 to 158 s each on 16 vCPUs (AMD EPYC).", "optB88-vdW single point on a slab in our DFT code, with a search for lower electronic states, 2 runs (90 to 94 atoms): 33 to 59 s each on 16 vCPUs (AMD EPYC).", "RPBE single point on a slab in our DFT code, with a search for lower electronic states, 2 runs (90 to 94 atoms): 32 to 44 s each on 16 vCPUs (AMD EPYC).", "searches for saddles and their ends with a learned potential, and not DFT (94 atoms): 26 s on one shared H100.", "rev-vdW-DF2 force constants of an adsorbate by finite differences in our DFT code (94 atoms): 424 s on 16 vCPUs (Intel Xeon)."]}